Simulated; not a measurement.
{"formula": "La2Ir3PdAs4", "space_group": "P-4m2", "property": "Mössbauer parameters", "of": {"nucleus": "193Ir"}, "method": {"name": "r²SCAN", "program": "dft", "known_error": "These runs use's own PAW data, which differ from the ground state's."}, "notes": ["Spin–orbit coupling is left out, which can move the gradients at and beside Ir. In our tests it moved some heavy elements' by next to nothing, and Bi's in Bi₂Se₃ by over half."], "values": {"sites": {"Ir1": {"isomer_shift_mm_per_s": -0.95, "quadrupole_splitting_mm_per_s": -2.94, "Vzz_1e21_V_per_m2": -19.1, "asymmetry": 0, "Vzz_axis": "along c"}, "Ir2": {"isomer_shift_mm_per_s": 0.15, "quadrupole_splitting_mm_per_s": -1.01, "Vzz_1e21_V_per_m2": -6.52, "asymmetry": 0.05, "Vzz_axis": "along c (towards a neighbouring As)"}}, "mean_isomer_shift_mm_per_s": -0.22}, "structure": {"cell": {"a": 4.406, "c": 9.783}, "sites": [["La", "2g", 0, 0.5, 0.2542], ["Ir", "1a", 0, 0, 0], ["Ir", "2g", 0, 0.5, 0.6122], ["Pd", "1b", 0.5, 0.5, 0], ["As", "1c", 0.5, 0.5, 0.5], ["As", "1d", 0, 0, 0.5], ["As", "2g", 0, 0.5, 0.8639]], "relaxed_in": "r²SCAN", "starting_structure": "a calculated one from the Alexandria database"}, "ground_state": {"method": "r²SCAN", "program": "dft", "energy_above_hull_meV_per_atom": 28, "magnetic_order": "none"}, "notes_on_the_results": {"notes": ["The parameters are for atoms at rest. Velocities are for the γ ray of 73 keV. The splitting has the sign of eQVzz, for the ground level's tabulated quadrupole moment Q of +751 mb (Stone, IAEA, INDC(NDS)-0833, 2021). A site's number counts its element's sites in the structure's order.", "By Löwdin's projections in the DFT code, Ir1's d orbitals hold 8.13 electrons, and dxy + dx²−y² − (dxz + dyz)/2 − dz² is −0.17, with z along the axis of Vzz; Ir2's d orbitals hold 8.07 electrons, and dxy + dx²−y² − (dxz + dyz)/2 − dz² is −0.14, with z along the axis of Vzz. These counts move charge from anions to cations, so they compare only between sites with like neighbours, and to about 0.03 electron. A positive imbalance makes Vzz more positive, but uneven p orbitals, which aren't counted, often outweigh it.", "The isomer shift is against Ir metal, from the density at the nucleus by a straight line that is fitted to the measured shifts of 7 sites. So few sites make the known error itself unsure, and five of them are complex ions, which we calculated in salts of our own choice."]}, "run_times": {"this_property": ["r²SCAN single point with electric field gradients (10 atoms, 2,028 k-points): 5.5 min on 4 vCPUs (Intel Xeon).", "r²SCAN single point with electric field gradients on a coarser k-mesh as a check (10 atoms, 968 k-points): 1.8 min on 4 vCPUs (Intel Xeon).", "r²SCAN single point (10 atoms, 486 k-points): 48 s on 4 vCPUs (AMD EPYC).", "Together these used 32 vCPU-minutes."]}}